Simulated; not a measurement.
{"formula": "Rb8Bi2Se", "space_group": "Immm", "property": "effective masses", "method": {"name": "r²SCAN+rVV10 without spin–orbit coupling or phonons, as the bare bands' conductivity masses, averaged over each edge's carriers at 300 K", "program": "The DFT code and BoltzTraP2 26.3.1", "known_error": "In our tests on two lead chalcogenides, of whose gaps spin–orbit coupling takes much, masses without it were about four times the measured ones or more."}, "notes": ["A carrier's mass is the harmonic mean over directions.", "The distance to the next band is the least at one k-point, among the states within 0.1 eV of the edge.", "Coordinates of k are in the reciprocal axes of the conventional cell.", "The remaining notes are on the crystal's structure and ground state.", "The ground state's two gaps alone don't show whether spin–orbit coupling has inverted the bands.", "Without spin–orbit coupling, the gap in r²SCAN+rVV10 of a compound of Pb, Bi or Po can be far wider than the real one, as it is in PbTe and Bi₂Te₃.", "With spin–orbit coupling a gap in r²SCAN+rVV10 is usually too narrow, unless the bands are inverted, so it needn't be nearer the real one than the gap without."], "caution": "Some of these results are doubtful; see the notes after them.", "structure": {"cell": {"a": 6.215, "b": 8.336, "c": 18.841}, "sites": [["Rb", "4g", 0, 0.255, 0], ["Rb", "4i", 0, 0, 0.1979], ["Rb", "8l", 0, 0.2468, 0.3585], ["Bi", "4j", 0.5, 0, 0.3236], ["Se", "2b", 0, 0.5, 0.5]], "relaxed_in": "r²SCAN+rVV10", "starting_structure": "a calculated one from the Alexandria database"}, "values": {"electron_mass_mₑ": 0.16, "electron_masses_by_direction_mₑ": {"along a": 0.14, "along b": 0.17, "along c": 0.18}, "electron_density_of_states_mass_mₑ": 0.15, "effective_density_of_conduction_states_at_300_K_per_cm3": 1.5e+18, "conduction_bottom_at": "Γ", "distance_to_the_next_conduction_band_eV": 1.26, "hole_mass_mₑ": 2.6, "hole_masses_by_direction_mₑ": {"along a": 2.2, "along c": 2.8, "along b": 2.9}, "hole_density_of_states_mass_mₑ": 3.4, "effective_density_of_valence_states_at_300_K_per_cm3": 1.6e+20, "valence_top_at": "near k = (0.34, 0, 1)", "distance_to_the_next_valence_band_eV": 0.0}, "ground_state": {"method": "r²SCAN+rVV10", "program": "dft", "energy_above_hull_meV_per_atom": 17, "magnetic_order": "none"}, "notes_on_the_results": {"notes": ["Spin–orbit coupling, which is left out, takes much of HSE06's gap, so the real masses may be far from these, and even several times lighter.", "Spin–orbit coupling may invert these bands, which would make these masses false."]}, "run_times": {"this_property": ["r²SCAN+rVV10 single point with band energies, 6 runs (11 atoms, 48 k-points): from 7 s (bands at 30 k-points) to 41 s (bands at 320 k-points) on 16 vCPUs (Intel Xeon), summing to 2.4 min.", "r²SCAN+rVV10 single point with band energies (11 atoms, 48 k-points, bands at 1 k-point): 19 s on 4 vCPUs (Intel Xeon).", "BoltzTraP2, band interpolation and Boltzmann transport (11 atoms, 5 bands, 399 irreducible k-points): 11 s on 4 vCPUs (AMD EPYC).", "Together these used 40 vCPU-minutes."]}}